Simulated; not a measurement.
{"formula": "CsAs2Se3", "space_group": "Pnma", "property": "point defect", "of": {"defect": "P on Se's site", "site": ["Se", "8d", 0.1396, 0.0085, 0.8545]}, "method": {"name": "HSE06 supercell at one k-point, with the atoms held where r²SCAN+rVV10 left them after a search in PBEsol, and corrected for its size", "program": "VASP 6.6.1, with our DFT code for the band gap and the permittivities, and pydefect 0.10.1 for the correction", "known_error": "Only two deep acceptors' levels were checked, which were 0.06 and 0.13 eV deeper than measured; it binds localised holes less deeply than our study in r²SCAN, by up to 2 eV in the widest gaps."}, "notes": ["Charges from +3 to −1 were calculated, in a supercell of 96 atoms whose images lie 14.9 Å apart. There, at one mean-value k-point, away from Γ, VASP relaxed 18 defect structures with PBEsol, and then, with r²SCAN+rVV10, the best at each charge that the defect held. A relaxation stops, often at its first step in the second functional, once it is predicted to gain under 4 meV more in the first or 8 meV in the second, and that gain is counted. One that runs out of steps may have up to 50 meV left. The size correction (after Kumagai and Oba) uses a static permittivity of 10.2 to 16.5 by axis. Of three sites it is on the one that is lowest at a charge of −1, by 0.02 and 0.20 eV in PBEsol. Its other charges were started only there, and on another site its levels may differ. Of the four sites that Se has, only three were calculated.", "VASP then ran HSE06 on six of the defect's structures and on the perfect cell, with the atoms held. Those are the states that were stable in r²SCAN or might become so, and the hybrid hasn't tested any other charge. The valence-band top is the perfect cell's highest level, moved by r²SCAN's step from its k-point to the true top, and the gap of 2.1 eV is HSE06's by our DFT code.", "The remaining notes are on the crystal's structure and ground state.", "The gap in r²SCAN+rVV10 is typically 20 to 30% too narrow, by our tests."], "caution": "Some of these results are doubtful; see the notes after them.", "values": {"host_band_gap_eV": 2.08, "stable_charges": [3, 1, -1], "further_charges_may_be_stable": true, "transition_levels": [{"charges": "+3/+1", "above_valence_band_eV": 0.41, "below_conduction_band_eV": 1.67}, {"charges": "+1/-1", "above_valence_band_eV": 0.94, "below_conduction_band_eV": 1.14}]}, "structure": {"cell": {"a": 14.734, "b": 7.474, "c": 13.357}, "sites": [["Cs", "4c", 0.0808, 0.25, 0.0964], ["Cs", "4c", 0.4061, 0.25, 0.0886], ["As", "4c", 0.2896, 0.25, 0.434], ["As", "4c", 0.4852, 0.25, 0.7785], ["As", "8d", 0.2439, 0.5812, 0.2275], ["Se", "4c", 0.0945, 0.25, 0.5936], ["Se", "4c", 0.3918, 0.25, 0.57], ["Se", "8d", 0.1151, 0.5117, 0.3372], ["Se", "8d", 0.1396, 0.0085, 0.8545]], "relaxed_in": "r²SCAN+rVV10", "starting_structure": "a calculated one from the Materials Project"}, "ground_state": {"method": "r²SCAN+rVV10", "program": "our DFT code", "energy_above_hull_meV_per_atom": 0, "magnetic_order": "none"}, "notes_on_the_results": {"notes": ["As the Fermi level rises through the gap, the defect's charge goes from +3 to +1, then −1. (+3/+1) lies 0.41 eV above the valence-band top and 1.67 eV below the conduction-band bottom. It takes more than one electron at once (negative U), and there the charge +2 lies 0.42 eV higher. (+1/−1) lies 0.94 eV above the valence-band top and 1.14 eV below the conduction-band bottom. It takes more than one electron at once, but there the charge 0 lies 0.07 eV higher, so near that a negative U isn't shown.", "Counting from the valence-band top, the study from r²SCAN+rVV10's energies, in the same gap, has (+3/+1) at 0.33 eV; (+1/0) unsettled at 0.64 eV; (0/−1) at 0.87 eV. That study's energy at a charge of 0 isn't plain r²SCAN's, whose self-interaction tends to spread a carrier. The trapped hole's energy is taken from its orbital, as calculated in the same structure without that carrier.", "At a charge of −1, it has 2 As at 2.27 to 2.31 Å, where Se had 2 As at 2.44 to 2.47 Å. At a charge of +1, it has 1 Se at 2.29 Å and 2 As at 2.37 Å, where Se had 2 As at 2.44 to 2.47 Å, and lies 0.6 Å off the site, and one Se atom has moved 1.9 Å towards the defect's site. At a charge of +3, it has 2 Se at 2.22 to 2.37 Å and 1 As at 2.32 Å, where Se had 2 As at 2.44 to 2.47 Å (of which 1 As is now 4.11 Å away), and lies 2.2 Å off the site, and one As atom has moved 2.1 Å away from the defect's site.", "With self-interaction taken out, the study in r²SCAN traps a hole 0.87 eV from the valence-band top, at a charge of 0. Methods can differ by half an eV or more on such a carrier, even on one structure.", "At a charge of +3 at least one starting structure didn't settle, or rearranged the whole cell, and is left out.", "At a charge of +3 it has moved so far that it is really an interstitial beside a vacancy. Only the nearest neighbours are listed, so longer bonds may be left out."]}, "run_times": {"this_property": ["Our DFT code, r²SCAN single point, 2 runs (48 atoms): 22 s (12 k-points) and 33 s (45 k-points) on 16 vCPUs (AMD EPYC).", "Our DFT code, r²SCAN single point with band energies, 3 runs (48 atoms): from 36 s (16 k-points, bands at 4 k-points) to 1.9 min (12 k-points, bands at 57 k-points) on 16 vCPUs (AMD EPYC), summing to 4.0 min.", "Our DFT code, HSE06 single point with band energies (48 atoms, 4 k-points, bands at 3 k-points): 1.9 h on 32 vCPUs (AMD EPYC).", "Our DFT code, r²SCAN DFPT Γ-point phonons, permittivity and Born charges with their ground state (48 atoms, 12 k-points, further k-points of its own for the field's response): 8.6 min on 16 vCPUs (AMD EPYC).", "pydefect, finite-size charge corrections, 50 runs: 2 to 4 s each on 4 vCPUs, summing to 2.2 min.", "Its runs, timed or not, include those on the perfect crystal, and the semilocal search for the defect's structures."]}}